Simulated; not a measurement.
{"formula": "AcHgH2F8", "space_group": "P-1", "property": "orbital make-up of the electronic states", "method": {"name": "r²SCAN, with Löwdin's projections of the states", "program": "our DFT code", "known_error": "In our tests on 61 crystals, our DFT code and VASP agreed within 0.05 eV on a centre and 1 point on a share nine times in ten, but another choice of orbitals often changes a share by 10 to 60% of itself, and typically moves a centre by 0.1 eV, or by 0.3 for an early metal's d and 0.7 for a metal's p."}, "notes": ["Our DFT code projects the states on free atoms' orbitals, made orthogonal by Löwdin's method, and our own script averages over energy, so counts and shares are approximate.", "A shell's centre is the mean energy of the middle 80% of its filled states, over all its element's atoms, and its marks are the means around their 10% and 90% points. Its count includes its share of the bonds, so a formally empty shell has one too.", "What a shell has below the lowest energy that is counted, as in the 2s bands of N, O and F, is left out, so its count can be short.", "Energies are from the valence-band top, and states are counted down to −12 eV, or −17 for Hg 5d. A shell may have gaps between its marks, so its centre is a mean and needn't be a level. Weight in a distant band can pull a mark far out, and the centre too.", "The shares of the highest filled and the lowest empty state are means over any states that are degenerate with them. Those within 0.3 eV can differ, since a flatter band nearby can outweigh that state.", "The rest of the states lies in shells that aren't named, such as most elements' outer s, or in no orbital, as between the atoms. Most metals' empty p shells aren't projected on, so their neighbours' counts and shares take in part of that weight.", "The d shell of Ac is wide enough to take in part of the neighbours' states, so its weight in the filled states can be too high.", "The f shell of Ac is empty in the free atom, so its count is mixed in from other states, and its weight in the filled states depends much on the projection.", "These states are calculated without spin–orbit coupling, which would split Hg 5d.", "The remaining notes are on the crystal's structure and ground state.", "r²SCAN can choose the wrong magnetic order, or give one to a crystal that really has none."], "caution": "The crystal's structure or ground state is in some doubt; see the notes after the results.", "values": {"filled_shells": {"Hg 5d": {"electrons_per_atom": 9.5, "centre_eV": -4.94, "lower_mark_eV": -6.2, "upper_mark_eV": -2.0}, "Ac 6d": {"electrons_per_atom": 0.8, "centre_eV": -2.66, "lower_mark_eV": -4.8, "upper_mark_eV": -1.4}, "Ac 5f": {"electrons_per_atom": 0.4, "centre_eV": -2.13, "lower_mark_eV": -4.7, "upper_mark_eV": -0.9}, "H 1s": {"electrons_per_atom": 0.3, "centre_eV": -6.61, "lower_mark_eV": -7.1, "upper_mark_eV": -5.1}, "F 2p": {"electrons_per_atom": 5.6, "centre_eV": -2.29, "lower_mark_eV": -5.4, "upper_mark_eV": -0.7}}, "shares_within_0.3_eV_of_the_valence_band_top_percent": {"F 2p": 80, "Hg 5d": 17, "the rest": 3}, "shares_within_0.3_eV_of_the_conduction_band_bottom_percent": {"F 2p": 63, "Hg 5d": 31, "Ac 6d": 1, "the rest": 5}, "shares_of_the_highest_filled_state_percent": {"F 2p": 70, "Hg 5d": 27, "the rest": 3}, "shares_of_the_lowest_empty_state_percent": {"F 2p": 63, "Hg 5d": 32, "Ac 6d": 1, "the rest": 4}}, "structure": {"cell": {"a": 4.28, "b": 4.429, "c": 8.828, "alpha": 91.41, "beta": 85.07, "gamma": 66.65}, "sites": [["Hg", "1a", 0, 0, 0], ["Ac", "1b", 0, 0, 0.5], ["H", "2i", 0.499, 0.5315, 0.7646], ["F", "2i", 0.1752, 0.7853, 0.7707], ["F", "2i", 0.2605, 0.6283, 0.2449], ["F", "2i", 0.2877, 0.2583, -0.049], ["F", "2i", 0.3352, 0.3248, 0.5267]], "relaxed_in": "r²SCAN", "starting_structure": "a calculated one from the Alexandria database"}, "ground_state": {"method": "r²SCAN", "program": "our DFT code", "energy_above_hull_meV_per_atom": 89, "magnetic_order": "antiferromagnetic"}, "notes_on_the_results": {"notes": ["The remaining notes are on the crystal's structure and ground state.", "The crystal's relaxation moved far from the starting structure.", "At its size, the gap in r²SCAN is typically 20 to 40% too narrow, by our tests, and can be under half the real one."]}, "run_times": {"this_property": ["Our DFT code, r²SCAN single point with density of states (24 atoms, 120 k-points, 672-point k-mesh for the density of states, spin-polarised): 1.7 min on 16 vCPUs (Intel Xeon)."]}}